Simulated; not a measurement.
{"formula": "Ta7Te12", "space_group": "C2/m", "property": "relaxed structure and formation energy", "method": {"name": "r²SCAN+rVV10", "program": "dft", "known_error": "On layered crystals in our tests, it missed measured formation enthalpies by 0.08 eV per atom and volumes by 1.9% on average. Its competing phases and elements may have used any of our builds. Put on one zero, their energies agreed within 0.13 meV per atom in nine of ten, but about one magnetic run in fifty ended in another state."}, "notes": ["A learned potential took the relaxation's first steps, and DFT finished it. No distortion of lower symmetry was looked for, except any that an order of spins or orbitals brings, so the crystal may be unstable against one.", "The values with spin–orbit coupling rest on a further run, with no atom moved and the spins started along c. All the others leave it out.", "The hull is built from a list of measured and predicted phases of these elements, in the same method. Most of those were relaxed by a learned potential and then loosely by DFT, which in a few left the potential's cell as it was.", "In our tests the cohesive energies of 22 transition metals missed by 0.4 eV per atom on average, and a compound carries its elements' errors in proportion.", "The states at the Fermi level are averaged over about 0.1 eV.", "A label such as Ta1 counts that element's sites, in the structure's order.", "The formation energy is relative to bcc Ta and trigonal Te.", "Our list of phases has no other structure of this formula, so none was compared.", "The magnetic orders were compared without spin–orbit coupling, which is strong on Ta, and can change which is lowest.", "r²SCAN+rVV10 can give a metal moments that are too large, or that the real one lacks, and can choose the wrong order."], "caution": "Some of these results are doubtful; see the notes after them.", "values": {"formation_energy_eV_per_atom": -0.356, "energy_above_hull_meV_per_atom": 66, "cohesive_energy_eV_per_atom": 5.01, "band_gap_eV": 0.0, "states_at_fermi_level_per_eV_per_atom": 0.43, "unenhanced_sommerfeld_coefficient_mJ_per_K2_per_mol_of_atoms": 1.02, "density_g_per_cm3": 9.39, "volume_Å3_per_atom": 26.05, "magnetic_order": "ferromagnetic", "kind_of_order_is_decided_in_this_method": false, "net_moment_μB_per_formula_unit": 0.48, "formation_energy_with_spin_orbit_eV_per_atom": -0.35, "band_gap_with_spin_orbit_eV": 0.0, "states_at_fermi_level_with_spin_orbit_per_eV_per_atom": 0.44, "dimensions_of_bonding": 2, "is_polar": false, "nearest_neighbours_Å": {"Ta–Te": 2.75}, "neighbours": {"Ta1": "6 Te at 2.75 Å and 2 Ta at 3.47 Å [TaTe₆ octahedron, angles 86 to 94°]", "Ta2": "6 Te (3 at 2.80 and 3 at 2.81 Å) and 7 Ta (1 at 3.47 and 6 at 3.69 Å) [TaTe₆ trigonal prism]", "Ta3": "6 Te (3 at 2.78 and 3 at 2.79 Å) and 6 Ta at 3.69 Å [TaTe₆ trigonal prism]", "Te1 and Te4": "3 Ta at 2.79 to 2.80 Å", "Te2 and Te3": "4 Ta at 2.75 to 2.81 Å"}, "lowest_mixture_of_other_formulas": [{"formula": "Ta2Te3", "space_group": "C2/m", "share_of_atoms": 0.526, "formation_energy_eV_per_atom": -0.417, "structure_is_from": "the Materials Project"}, {"formula": "TaTe2", "space_group": "C2/m", "share_of_atoms": 0.474, "formation_energy_eV_per_atom": -0.428, "structure_is_from": "the Materials Project"}], "energy_above_that_mixture_meV_per_atom": 66}, "structure": {"cell": {"a": 6.393, "b": 11.073, "c": 14.142, "beta": 98.66}, "sites": [["Ta", "2a", 0, 0, 0], ["Ta", "4i", 0.0826, 0, 0.2481], ["Ta", "8j", 0.0835, 0.3333, 0.2503], ["Te", "4i", 0.2052, 0, 0.6213], ["Te", "4i", 0.3003, 0, 0.8795], ["Te", "8j", 0.2105, 0.1702, 0.1205], ["Te", "8j", 0.208, 0.3343, 0.6213]], "relaxed_in": "r²SCAN+rVV10", "before_relaxation": {"source": "a guess, made by putting other elements into another crystal's structure, and relaxing or resizing it with learned potentials", "space_group": "C2/m", "cell": {"a": 6.481, "b": 11.23, "c": 14.581, "beta": 98.53}, "sites": [["Ta", "2a", 0, 0, 0], ["Ta", "4i", 0.0787, 0, 0.2358], ["Ta", "8j", 0.0801, 0.3334, 0.2398], ["Te", "4i", 0.2107, 0, 0.6369], ["Te", "4i", 0.3042, 0, 0.8859], ["Te", "8j", 0.2091, 0.1711, 0.1142], ["Te", "8j", 0.2128, 0.3341, 0.637]]}}, "notes_on_the_results": {"notes": ["Another state ties with parallel spins, which are shown by convention.", "Through its 6 Te, Ta1 shares faces with 2 Ta, and corners with 12 Ta (Ta–Te–Ta 134°). Through its 6 Te, Ta2 shares a face with 1 Ta, and edges with 6 Ta. Through its 6 Te, Ta3 shares edges with 6 Ta, and corners with 3 Ta (Ta–Te–Ta 134°).", "The strongest bonds, judged by their lengths, form layers, and the shortest contact between those is Te–Te at 3.99 Å.", "The magnetic order is undecided, since the lowest states are too close to rank with confidence."]}, "run_times": {"relaxation_and_ground_state": ["The learned potential PET-MAD, first guess at the structure, which DFT may not use (19 atoms): 16 s on 4 vCPUs (AMD EPYC).", "r²SCAN+rVV10 single point, 12 runs: from 8 s (19 atoms, 80 k-points, light settings) to 2.9 min (76 atoms, 24 k-points, spin-polarised, light settings) on 16 vCPUs (AMD EPYC), summing to 8.2 min.", "r²SCAN+rVV10 relaxation, 6 runs (spin-polarised): from 47 s (19 atoms, 80 k-points, 7 steps) to 14 min (76 atoms, 64 k-points, 5 steps) on 16 vCPUs (AMD EPYC), summing to 31 min.", "r²SCAN+rVV10 single point with band energies (19 atoms, 256 k-points, bands at 145 k-points, spin-polarised): 2.2 min on 16 vCPUs (AMD EPYC).", "r²SCAN+rVV10 single point with density of states (19 atoms, 45 k-points, 360-point k-mesh for the density of states, spin-polarised): 46 s on 16 vCPUs (AMD EPYC).", "r²SCAN+rVV10+SOC single point with density of states (19 atoms, 45 k-points, 360-point k-mesh for the density of states): 2.7 min on 16 vCPUs (AMD EPYC).", "Together these used 12 vCPU-hours."]}}